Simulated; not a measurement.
{"formula": "Au7In3", "space_group": "P-1", "property": "relaxed structure and formation energy", "method": {"name": "r²SCAN", "program": "dft", "known_error": "On alloys and other crystals with few anions or none in our tests, it missed measured formation enthalpies by 0.05 eV per atom and volumes by 1.5% on average. Its competing phases and elements may have used any of our builds. Put on one zero, their energies agreed within 0.13 meV per atom in nine of ten, but about one magnetic run in fifty ended in another state."}, "notes": ["The values with spin–orbit coupling rest on a further run, with no atom moved. All the others leave it out.", "The hull is built from a list of measured and predicted phases of these elements, in the same method. Most of those were relaxed by a learned potential and then loosely by DFT, which in a few left the potential's cell as it was.", "In our tests the cohesive energies of 22 transition metals missed by 0.4 eV per atom on average, and a compound carries its elements' errors in proportion.", "The states at the Fermi level are averaged over about 0.1 eV.", "A label such as Au1 counts that element's sites, in the structure's order.", "The formation energy is relative to fcc Au and tetragonal In."], "structure": {"cell": {"a": 4.792, "b": 5.71, "c": 7.641, "alpha": 72.07, "beta": 84.76, "gamma": 85.66}, "sites": [["Au", "1a", 0, 0, 0], ["Au", "2i", 0.2674, 0.7015, 0.6228], ["Au", "2i", 0.2971, 0.0726, 0.2733], ["Au", "2i", 0.4734, 0.6857, 0.1064], ["In", "1c", 0, 0.5, 0], ["In", "2i", 0.1913, 0.2352, 0.6026]], "relaxed_in": "r²SCAN", "before_relaxation": {"source": "a calculated one from the Alexandria database", "space_group": "P-1", "cell": {"a": 4.828, "b": 5.675, "c": 7.855, "alpha": 71.4, "beta": 82.53, "gamma": 86.09}, "sites": [["Au", "1a", 0, 0, 0], ["Au", "2i", 0.262, 0.7088, 0.6131], ["Au", "2i", 0.3067, 0.0959, 0.2582], ["Au", "2i", 0.4558, 0.67, 0.1282], ["In", "1c", 0, 0.5, 0], ["In", "2i", 0.1865, 0.2295, 0.6061]]}}, "values": {"formation_energy_eV_per_atom": -0.146, "energy_above_hull_meV_per_atom": 24, "cohesive_energy_eV_per_atom": 3.26, "band_gap_eV": 0.0, "states_at_fermi_level_per_eV_per_atom": 0.3, "unenhanced_sommerfeld_coefficient_mJ_per_K2_per_mol_of_atoms": 0.7, "density_g_per_cm3": 14.46, "volume_Å3_per_atom": 19.78, "magnetic_order": "none", "formation_energy_with_spin_orbit_eV_per_atom": -0.145, "band_gap_with_spin_orbit_eV": 0.0, "states_at_fermi_level_with_spin_orbit_per_eV_per_atom": 0.31, "dimensions_of_bonding": 3, "is_polar": false, "nearest_neighbours_Å": {"Au–In": 2.77, "Au–Au": 2.78}, "neighbours": {"Au1": "6 Au (2 at 2.78, 2 at 2.80 and 2 at 3.11 Å) and 4 In (2 at 2.86 and 2 at 3.01 Å)", "Au2": "5 In at 2.77 to 3.00 Å and 4 Au at 2.82 to 3.05 Å", "Au3": "7 Au (6 at 2.78 to 3.05 and 1 at 3.48 Å) and 4 In at 2.93 to 3.04 Å", "Au4": "8 Au at 2.80 to 3.48 Å and 3 In (1 at 2.81, 1 at 2.86 and 1 at 3.02 Å)", "In1": "10 Au at 2.81 to 3.04 Å", "In2": "9 Au at 2.77 to 3.02 Å and 1 In at 3.43 Å"}, "lowest_mixture_of_other_formulas": [{"formula": "Au10In3", "space_group": "P6_3/m", "share_of_atoms": 0.743, "formation_energy_eV_per_atom": -0.131, "structure_is_from": "the Materials Project"}, {"formula": "AuIn", "space_group": "Cmcm", "share_of_atoms": 0.257, "formation_energy_eV_per_atom": -0.28, "structure_is_from": "our own calculations"}], "energy_above_that_mixture_meV_per_atom": 23}, "measured": ["Measured on Au7In3 (Au7In3 type, P-3): density 15.79 g/cm³ (measured density).", "Measured on In3Au7 (P-3): volume 18.32 Å³/atom (diffraction)."], "notes_on_the_results": {"notes": ["DFT reaches this structure both by itself and after a learned potential has taken the relaxation's first steps. No distortion of lower symmetry was looked for, except any that an order of spins or orbitals brings, so the crystal may be unstable against one.", "The crystal lies 24 meV per atom above another structure of this formula, one from the Materials Project in space group P-3c1. That structure has a formation energy of −0.170 eV per atom and 19.2 Å³ per atom, and is listed with 60 atoms in its primitive cell. On its own mesh of k-points, that structure's gap is zero in r²SCAN.", "No lower state came from starting with parallel spins."]}, "run_times": {"relaxation_and_ground_state": ["The learned potential PET-MAD, first guess at the structure, which DFT may not use (10 atoms): 14 s on 4 vCPUs (AMD EPYC).", "r²SCAN single point, 2 runs (10 atoms, 60 k-points, spin-polarised): 27 s each on 4 vCPUs (Intel Xeon).", "r²SCAN single point, 4 runs (10 atoms): from 10 s (168 k-points, light settings) to 38 s (504 k-points) on 16 vCPUs (Intel Xeon), summing to 79 s.", "r²SCAN relaxation, 3 runs (10 atoms): from 23 s (72 k-points, 7 steps) to 97 s (504 k-points, 6 steps) on 16 vCPUs (Intel Xeon), summing to 2.5 min.", "r²SCAN single point with band energies (10 atoms, 270 k-points, bands at 588 k-points): 58 s on 16 vCPUs (Intel Xeon).", "r²SCAN single point with density of states (10 atoms, 105 k-points, 840-point k-mesh for the density of states): 16 s on 16 vCPUs (Intel Xeon).", "r²SCAN+SOC single point with density of states (10 atoms, 105 k-points, 840-point k-mesh for the density of states): 93 s on 16 vCPUs (Intel Xeon).", "Together these used 1.8 vCPU-hours."]}}